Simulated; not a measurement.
{"material": "amorphous SiO₂/largely crystalline HfO₂ with an oxide layer of 50% Ce and 50% Yb, at 3.6×10¹⁴ cations/cm²", "family": "thinner and thicker dipole layers between amorphous silica and largely crystalline hafnia", "design": {"dopant": "Ce", "codopant": "Yb", "share": 50, "cations": 4}, "added_cations_1e14_per_cm2": {"Ce": 1.81, "Yb": 1.81}, "method": "Learned potentials made this structure. NEP89 quenched the two films, and PET-MAD relaxed them, and then, with every mass set to 25 u, melted the middle of the stack at 5000 K, held it at 3200 K for 4.5 ps, cooled it to 1400 K in 9 ps and then to 100 K, and relaxed it. r²SCAN in VASP at 420 eV (PAW, Γ point, dipole correction) then relaxed it for up to 12 steps, towards 0.12 eV/Å. Atoms tagged 0 stayed where the potentials put them, and those tagged 2 moved as one body. A threshold shift is the vacuum step of a blank, which is the same stack with a layer of HfO₂, less this stack's. The learned potential is poor for open 4f shells, so it melted Lu in place of Yb, and only the DFT relaxation tells the two apart. There Yb is trivalent, with its 4f electrons held in the core, so their levels are left out of the gap. Our DFT code has no PAW file of Eu, Gd or Yb with 4f in the core, so VASP calculated these cells. The undoped ones are our DFT code's. The blank's layer has as many cations as this one. What HSE06 adds to the blank is taken from a blank with eight. No cell was tested for whether bonds still join the silica to the hafnia.", "check_against_measurements": "At this dose the method failed its check. With La, Al and Y, mean shifts from the blank were 0.165 V off, where predicting no shift gives 0.166, though the three came out in the measured order. From the stack with no layer, which wasn't the check's zero, they were 0.05 V off. The measured values were interpolated or scaled from other doses, and the other elements and quantities are unchecked at this one. No measured shift was compared for Ce. No measured shift was compared for Yb.", "limits": "There is no silicon channel, gate metal or fixed charge, and the layer was put at the interface by hand. The potentials have no explicit long-range electrostatics. PET-MAD's energies favour large dipoles more than r²SCAN's do, so it probably exaggerates differences between layers. The slab's free faces can set its gap. The melt's height is fixed by an assumed volume for each oxide, which the added thickness mostly repeats.", "note": "This is one small glass. Its step scatters from glass to glass by 0.6 to 1.2 V, depending on the layer, so only the mean of many is a prediction. A state's shares are of its weight inside VASP's PAW spheres, and another division would give other shares.", "zero_of_the_shifts": "The blank only adds HfO₂ to HfO₂, which should shift nothing, yet its vacuum step lies 0.21 ± 0.05 V from that of the stack with no layer, for an unknown cause. So the zero of these shifts is unsure by about that much, and those from the blank were mostly more negative than the measured ones.", "threshold_shift_of_all_cells_V": {"mean": -0.228, "standard_error": 0.074, "cells": 122, "mean_from_the_stack_with_no_layer": -0.015}, "r2SCAN": {"vacuum_step_hafnia_less_silica_eV": -1.707, "slab_gap_eV": 1.326, "highest_filled_state_shares": {"Si": 0.01, "O": 0.94, "Hf": 0.03, "Yb": 0.01, "Ce": 0.02}, "lowest_empty_state_shares": {"Si": 0.0, "O": 0.02, "Hf": 0.0, "Yb": 0.0, "Ce": 0.98}, "threshold_shift_V": 0.263, "largest_force_left_eV_per_angstrom": 0.179, "dopants": {"Ce": {"effective_coordination_number": 3.92, "oxygen_bond_angstrom": 2.17, "share_of_its_oxygens_on_Si": 0.22, "share_of_its_oxygens_on_Hf": 0.78}, "Yb": {"effective_coordination_number": 5.71, "oxygen_bond_angstrom": 2.174, "share_of_its_oxygens_on_Si": 0.25, "share_of_its_oxygens_on_Hf": 0.83}}, "Si_O_Si_bridges": 43, "oxygens_on_one_Si": 10, "O_O_bonds": 0}, "structure_from_the_learned_potentials": {"cell_angstrom": [10.5, 10.5, 28.0], "elements": "Si O O O O O O Si O Si O O Si O Si Si O O O O O O O Si O Si Si Si O Si O O Si O Si O O O Si Si O O O O O O Si Si O O O O O O Si Si O O O O O Si Si O O O O Si O Si O Si Hf O O Hf O O Hf Hf Hf O O Hf O O Hf O O O O O O Hf Hf O O Hf O O O O O O O O Hf O O Hf O O Hf Hf O O Hf O O O O O O Hf O Hf O O O Hf O O O Hf Hf Hf Hf O O O O O Hf Hf O Yb Ce O O O Ce O O O Yb", "tags": "11101010101011101001100101010110001111101001011000011100110100110100000121111222111222112121221211121112111222122122121122212111121221212121222211111111111", "positions_angstrom": [[7.978, 5.475, 12.264], [2.91, 8.593, 12.454], [2.383, 6.299, 11.232], [4.388, 4.452, 6.316], [0.133, 8.619, 12.238], [7.135, 4.186, 6.249], [3.722, 4.821, 13.262], [8.097, 5.47, 6.625], [7.569, 2.401, 12.225], [2.338, 1.19, 6.061], [6.353, 1.651, 9.992], [5.652, 2.505, 7.694], [5.659, 7.863, 9.815], [6.867, 6.81, 10.061], [9.327, 8.193, 11.391], [0.326, 8.301, 8.686], [7.957, 0.843, 14.644], [5.387, 7.601, 8.294], [7.51, 8.94, 7.228], [5.996, 0.444, 12.25], [1.915, 3.894, 11.708], [2.685, 3.723, 8.029], [7.8, 0.941, 7.818], [1.924, 2.434, 11.072], [9.202, 10.196, 5.672], [4.469, 3.377, 13.501], [0.176, 9.542, 6.004], [2.323, 5.254, 12.464], [9.549, 5.746, 5.924], [6.208, 1.895, 11.571], [9.598, 8.309, 9.77], [5.148, 8.707, 6.032], [6.307, 1.23, 8.466], [0.181, 9.492, 7.618], [2.685, 7.843, 10.928], [4.35, 7.511, 14.552], [0.93, 3.102, 14.257], [4.217, 7.768, 10.46], [7.281, 5.364, 9.388], [5.132, 10.328, 6.289], [8.152, 9.195, 11.947], [1.743, 5.409, 6.089], [5.978, 4.854, 8.53], [8.774, 4.429, 13.23], [0.517, 6.892, 7.896], [3.228, 2.054, 10.074], [4.212, 8.757, 13.503], [0.481, 6.482, 6.322], [0.49, 7.967, 5.536], [2.345, 2.781, 5.603], [3.814, 0.568, 5.743], [6.251, 9.294, 10.254], [1.686, 8.413, 9.741], [8.97, 6.672, 11.808], [2.765, 4.144, 6.458], [6.256, 7.944, 6.964], [7.628, 4.672, 10.828], [5.671, 8.565, 12.769], [8.501, 5.274, 8.2], [4.948, 2.811, 12.048], [6.557, 0.323, 5.626], [7.849, 10.387, 6.557], [6.582, 9.524, 11.827], [1.736, 1.412, 12.296], [1.267, 0.123, 5.431], [0.933, 2.441, 9.754], [5.297, 0.058, 7.914], [2.272, 2.344, 8.774], [1.971, 1.234, 7.644], [5.749, 4.013, 7.14], [7.004, 6.656, 6.345], [1.802, 1.842, 13.886], [9.956, 2.056, 22.134], [9.813, 0.474, 18.176], [4.628, 3.977, 18.361], [8.812, 7.213, 16.765], [4.412, 9.212, 17.076], [3.558, 3.804, 22.56], [2.116, 7.303, 21.038], [4.707, 5.553, 22.126], [3.087, 3.548, 17.198], [1.252, 5.92, 13.447], [7.22, 7.269, 18.812], [9.954, 5.555, 22.142], [5.956, 5.554, 20.541], [5.998, 0.302, 22.508], [0.644, 1.943, 18.498], [6.965, 8.221, 16.291], [8.806, 7.306, 22.569], [9.063, 3.295, 15.512], [8.81, 0.312, 22.568], [1.778, 0.302, 19.021], [8.807, 3.804, 22.564], [4.705, 9.05, 22.132], [8.46, 3.923, 17.292], [0.706, 9.048, 20.557], [1.851, 7.368, 15.515], [3.186, 7.431, 17.067], [9.967, 3.65, 18.562], [0.749, 3.806, 22.506], [4.806, 6.036, 16.521], [1.942, 7.342, 18.767], [7.368, 2.209, 16.971], [3.234, 9.052, 20.744], [6.796, 0.092, 18.608], [9.998, 7.333, 18.44], [6.071, 6.701, 15.058], [8.485, 2.056, 20.744], [0.75, 0.305, 22.507], [7.371, 7.305, 21.035], [1.974, 3.706, 18.911], [3.558, 7.303, 22.559], [9.957, 9.054, 22.144], [0.706, 5.57, 18.401], [8.484, 9.057, 20.757], [3.23, 5.553, 20.743], [3.165, 0.254, 16.095], [0.713, 2.054, 20.551], [9.741, 9.045, 16.538], [4.27, 1.726, 16.989], [0.704, 5.558, 20.555], [3.237, 2.052, 20.75], [5.999, 3.81, 22.507], [0.536, 9.192, 18.327], [3.559, 0.301, 22.563], [5.889, 8.772, 18.368], [5.796, 3.478, 14.451], [1.769, 2.058, 16.867], [7.138, 3.969, 18.9], [7.372, 0.306, 21.04], [9.927, 5.417, 16.808], [8.483, 5.556, 20.754], [5.998, 7.3, 22.503], [5.831, 5.622, 18.343], [7.369, 3.806, 21.035], [7.681, 2.787, 14.137], [4.705, 2.053, 22.139], [1.581, 0.458, 14.718], [5.959, 2.06, 20.556], [7.297, 5.571, 16.671], [0.748, 7.305, 22.516], [5.959, 9.049, 20.55], [2.12, 3.803, 21.034], [2.121, 0.302, 21.036], [1.95, 9.341, 16.945], [10.362, 4.863, 14.626], [8.211, 0.203, 16.519], [4.054, 10.05, 14.436], [2.216, 5.375, 17.025], [9.444, 7.015, 14.871], [0.698, 8.33, 14.254], [3.393, 2.359, 14.25], [6.814, 6.015, 13.311], [4.602, 7.217, 18.724], [5.828, 2.127, 18.382]]}, "structure_after_r2SCAN": {"cell_angstrom": [10.5, 10.5, 28.0], "elements": "Si O O O O O O Si O Si O O Si O Si Si O O O O O O O Si O Si Si Si O Si O O Si O Si O O O Si Si O O O O O O Si Si O O O O O O Si Si O O O O O Si Si O O O O Si O Si O Si Hf O O Hf O O Hf Hf Hf O O Hf O O Hf O O O O O O Hf Hf O O Hf O O O O O O O O Hf O O Hf O O Hf Hf O O Hf O O O O O O Hf O Hf O O O Hf O O O Hf Hf Hf Hf O O O O O Hf Hf O Yb Ce O O O Ce O O O Yb", "tags": "11101010101011101001100101010110001111101001011000011100110100110100000121111222111222112121221211121112111222122122121122212111121221212121222211111111111", "positions_angstrom": [[8.08, 5.318, 12.163], [2.956, 8.452, 12.5], [2.74, 6.241, 11.084], [4.388, 4.452, 6.316], [0.233, 8.467, 12.225], [7.135, 4.186, 6.249], [3.944, 4.826, 13.21], [8.097, 5.47, 6.625], [7.592, 2.299, 12.207], [2.338, 1.19, 6.061], [6.354, 1.565, 10.005], [5.652, 2.505, 7.694], [5.709, 7.88, 9.806], [6.804, 6.717, 10.105], [9.406, 8.065, 11.398], [0.326, 8.301, 8.686], [8.21, 0.624, 14.391], [5.387, 7.601, 8.294], [7.51, 8.94, 7.228], [6.083, 0.292, 12.277], [2.241, 3.816, 11.622], [2.685, 3.723, 8.029], [7.8, 0.941, 7.818], [2.188, 2.336, 11.057], [9.202, 10.196, 5.672], [4.618, 3.351, 13.486], [0.176, 9.542, 6.004], [2.57, 5.211, 12.32], [9.549, 5.746, 5.924], [6.239, 1.747, 11.583], [9.607, 8.294, 9.779], [5.148, 8.707, 6.032], [6.307, 1.23, 8.466], [0.181, 9.492, 7.618], [2.755, 7.844, 10.89], [4.338, 7.407, 14.61], [1.069, 2.982, 14.009], [4.257, 8.104, 10.413], [7.287, 5.321, 9.378], [5.132, 10.328, 6.289], [8.238, 8.996, 12.078], [1.743, 5.409, 6.089], [5.978, 4.854, 8.53], [8.846, 4.298, 13.182], [0.517, 6.892, 7.896], [3.371, 1.988, 9.938], [4.28, 8.638, 13.498], [0.481, 6.482, 6.322], [0.49, 7.967, 5.536], [2.345, 2.781, 5.603], [3.814, 0.568, 5.743], [6.474, 9.22, 10.268], [1.682, 8.366, 9.751], [9.079, 6.509, 11.694], [2.765, 4.144, 6.458], [6.256, 7.944, 6.964], [7.688, 4.546, 10.748], [5.739, 8.386, 12.784], [8.501, 5.274, 8.2], [4.963, 2.641, 12.069], [6.557, 0.323, 5.626], [7.849, 10.387, 6.557], [6.691, 9.372, 11.87], [2.151, 1.292, 12.265], [1.267, 0.123, 5.431], [1.036, 2.37, 9.863], [5.297, 0.058, 7.914], [2.272, 2.344, 8.774], [1.971, 1.234, 7.644], [5.749, 4.013, 7.14], [7.004, 6.656, 6.345], [2.005, 1.732, 13.842], [10.245, 1.73, 21.785], [10.094, 0.232, 17.859], [4.887, 3.658, 18.08], [8.92, 6.947, 16.614], [4.466, 8.978, 16.982], [3.847, 3.479, 22.212], [2.405, 6.978, 20.69], [4.996, 5.227, 21.778], [3.401, 3.259, 16.836], [1.397, 5.835, 13.201], [7.464, 6.959, 18.494], [10.243, 5.229, 21.794], [6.245, 5.228, 20.193], [6.287, -0.023, 22.159], [0.932, 1.684, 18.188], [7.006, 7.929, 16.106], [9.095, 6.98, 22.22], [9.39, 3.029, 15.314], [9.099, -0.014, 22.22], [2.091, -0.022, 18.618], [9.096, 3.478, 22.215], [4.994, 8.725, 21.784], [8.712, 3.673, 17.031], [0.995, 8.723, 20.208], [1.652, 6.82, 15.529], [3.35, 7.072, 16.686], [10.23, 3.342, 18.252], [1.038, 3.481, 22.158], [4.927, 5.589, 16.197], [2.181, 7.052, 18.46], [7.496, 2.035, 16.504], [3.523, 8.726, 20.396], [7.077, -0.211, 18.235], [10.228, 7.064, 18.202], [6.148, 6.441, 14.858], [8.774, 1.73, 20.396], [1.039, -0.021, 22.158], [7.66, 6.98, 20.686], [2.255, 3.379, 18.599], [3.847, 6.977, 22.21], [10.246, 8.729, 21.795], [0.958, 5.301, 18.099], [8.773, 8.732, 20.409], [3.519, 5.228, 20.395], [3.267, 0.009, 16.042], [1.002, 1.728, 20.202], [9.844, 8.767, 16.351], [4.487, 1.409, 16.825], [0.993, 5.232, 20.206], [3.526, 1.726, 20.401], [6.288, 3.484, 22.158], [0.753, 8.88, 18.018], [3.848, -0.024, 22.214], [6.061, 8.476, 18.038], [5.977, 3.424, 14.379], [2.027, 1.815, 16.563], [7.401, 3.636, 18.593], [7.661, -0.02, 20.692], [10.065, 5.196, 16.611], [8.772, 5.231, 20.405], [6.287, 6.974, 22.154], [6.041, 5.287, 18.029], [7.658, 3.481, 20.686], [7.844, 2.611, 14.106], [4.994, 1.728, 21.791], [1.758, 0.315, 14.597], [6.248, 1.734, 20.208], [7.463, 5.287, 16.376], [1.037, 6.98, 22.168], [6.248, 8.724, 20.201], [2.409, 3.477, 20.686], [2.41, -0.024, 20.687], [2.037, 8.946, 16.497], [10.557, 4.75, 14.431], [8.453, 0.004, 16.26], [4.216, 9.966, 14.377], [2.469, 5.035, 16.797], [9.484, 6.824, 14.689], [0.8, 8.121, 14.241], [3.526, 2.438, 14.363], [6.864, 5.867, 13.116], [4.842, 6.863, 18.33], [6.081, 1.83, 18.07]]}, "run_times": ["melt and quench of 2 cells with the learned potential PET-MAD, 64 runs (155 atoms): 1,972 to 4,486 s each on 4 vCPUs (AMD EPYC, Intel Xeon).", "r²SCAN relaxation in VASP, 128 runs (155 atoms): 1,279 to 12,850 s each on 16 vCPUs (AMD EPYC, Intel Xeon).", "HSE06 single point in VASP, 4 runs (155 atoms): 1,274 to 2,523 s each on 16 vCPUs (AMD EPYC, Intel Xeon)."]}